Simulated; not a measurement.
{"formula": "PrVO3", "space_group": "P2_1/c", "property": "surface energy and band edges", "of": {"face": "(0 0 1)", "terminations": ["PrO, with O at 1.63 Å beneath it as cut", "O, with V at 0.34 Å beneath it as cut"]}, "method": {"name": "r²SCAN+U (U = 1 eV on V) on a slab", "program": "our DFT code"}, "notes": ["The cut breaks 19.6 Pr–O (2.42 to 2.77 Å) and 6.5 V–O (1.98 to 2.06 Å) bonds per nm², for the two new faces together.", "The slab's two sides differ, so its energy and stress are their means, and any pair of numbers is in the order of the terminations.", "With a U, the d or f electrons at a face may have several states, and no other was sought.", "The slab is bare and stoichiometric. A learned potential (PET-OMat) chose its cut.", "The remaining notes are on the crystal's structure and ground state.", "Pr is calculated as trivalent, with its 4f electrons held in the core, so their moment and levels are left out. Its PAW file is pslibrary's, regenerated with an added f projector that was set by agreement with VASP.", "Pr's filled 4f level can really lie above the anions' bands, and narrow the gap greatly.", "In our tests on oxides, the gap in r²SCAN with a U missed measured ones by 0.5 eV on average, and was about as often too wide as too narrow.", "r²SCAN+U can choose the wrong magnetic order, or give one to a crystal that really has none.", "With a U, an order of the d orbitals can distort a crystal far more than it really does."], "caution": "Some of these results are doubtful; see the notes after them.", "values": {"mean_surface_energy_J_per_m2": null, "ionisation_energy_eV": null, "electron_affinity_eV": null}, "structure": {"cell": {"a": 5.49, "b": 5.575, "c": 9.539, "beta": 124.44}, "sites": [["Pr", "4e", 0.238, 0.0445, 0.7487], ["V", "2a", 0, 0, 0], ["V", "2d", 0.5, 0, 0.5], ["O", "4e", 0.1603, 0.2155, 0.455], ["O", "4e", 0.2483, 0.7122, 0.4587], ["O", "4e", 0.336, 0.0194, 0.2543]], "relaxed_in": "r²SCAN+U (U = 1 eV on V)", "starting_structure": "a calculated one from the Materials Project", "slab": {"atoms": 120, "thickness_A": 23.6, "surface_cell": {"a": 7.82, "b": 7.82, "gamma": 90.9}}}, "ground_state": {"method": "r²SCAN+U", "program": "our DFT code", "energy_above_hull_meV_per_atom": 0, "magnetic_order_without_4f_moments": "antiferromagnetic"}, "notes_on_the_results": {"notes": ["As cut, the slab has an electric field inside, from a polar cut or from charge that passes between its sides, and it wasn't relaxed. Another termination of this face needn't have one. Such a field tilts a slab's levels, and makes its energy depend on its thickness. So its figures are unreliable, and none is given as a value.", "The remaining notes are on the crystal's structure and ground state.", "The crystal's relaxation began in space group Pnma with 20 atoms in the primitive cell, and didn't keep that symmetry."], "on_the_method": {"known_error": "None applies, since it gives no value."}}, "run_times": {"this_property": ["The learned potential PET-OMat, first guess at the structure, which DFT may not use (40 atoms): 7 s on 4 vCPUs (AMD EPYC).", "The learned potential PET-OMat, screening and relaxations of candidate slabs, 5 runs: from 66 s (at most 96 atoms, 1 face) to 5.2 min (at most 200 atoms, 9 faces) on 16 vCPUs (AMD EPYC), summing to 12 min.", "Our DFT code, r²SCAN+U relaxation in a fixed cell, 7 runs (spin-polarised): from 2.8 min (40 atoms, 27 k-points, 5 steps) to 40 min (160 atoms, 3 k-points, cell with vacuum, 11 steps) on 16 vCPUs (Intel Xeon), summing to 81 min.", "Our DFT code, r²SCAN+U relaxation in a fixed cell (240 atoms, 3 k-points, spin-polarised, cell with vacuum, 6 steps): 20 min on 32 vCPUs (Intel Xeon).", "Our DFT code, r²SCAN+U single point, 14 runs (spin-polarised): from 40 s (40 atoms, 36 k-points) to 14 min (120 atoms, 9 k-points, cell with vacuum) on 16 vCPUs (Intel Xeon), summing to 67 min.", "Our DFT code, r²SCAN+U single point, 2 runs (120 atoms, 49 k-points, spin-polarised, cell with vacuum): 28 to 36 min each on 32 vCPUs (Intel Xeon).", "Our DFT code, r²SCAN+U single point with band energies, 3 runs (spin-polarised): from 22 s (40 atoms, 16 k-points, bands at 1 k-point) to 35 min (240 atoms, 3 k-points, bands at 11 k-points, cell with vacuum) on 16 vCPUs (Intel Xeon), summing to 44 min.", "Our DFT code, HSE06 single point with band energies (40 atoms, 16 k-points, bands at 5 k-points, spin-polarised): 25 min on 32 vCPUs (Intel Xeon).", "Our DFT code, HSE06 single point, with its SCF unconverged, 2 runs (spin-polarised, cell with vacuum): 17 min (80 atoms, 4 k-points) and 81 min (160 atoms, 2 k-points) on 32 vCPUs (Intel Xeon).", "Our DFT code, HSE06 single point, out of memory (160 atoms, 2 k-points, spin-polarised, cell with vacuum): 39 s on 16 vCPUs (Intel Xeon).", "Our DFT code, HSE06 single point (80 atoms, 4 k-points, spin-polarised, cell with vacuum): 5.8 h on 32 vCPUs (Intel Xeon).", "Together these used 352 vCPU-hours.", "These runs were for 5 cuts of its faces together."]}}